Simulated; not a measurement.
{"formula": "Ca2GaNbO6", "space_group": "C2/m", "property": "surface energy and band edges", "of": {"face": "(1 1 1)", "termination": "half a plane of O, with half a plane of O at 0.52 Å and O at 1.37 Å beneath it as cut"}, "method": {"name": "r²SCAN on a slab, with HSE06 for the band edges that are marked so", "program": "dft", "known_error": "In our tests on ten faces, ionisation energies were on average 0.4 eV off in HSE06 and 0.8 in r²SCAN, and up to 1.1 and 1.7 too low (MgO), and seven faces' affinities 0.3 and 0.4 eV off on average, and up to 0.9 and 1.2; the surface energy is untested."}, "notes": ["The band edges are the crystal's own, and leave out the face's states in the gap.", "The cut isn't flat, but goes round some atoms.", "The slab is bare and stoichiometric. A learned potential (PET-OMat) chose its cut and starting positions, from which r²SCAN relaxed it, with its middle held. A reconstruction may have been missed.", "The remaining notes are on the crystal's structure and ground state.", "In a wide-gap oxide of Ti, V, Nb, Ta, Mo or W, the gap in r²SCAN is typically 0 to 15% below the measured edge of absorption, by our tests."], "caution": "Some of these results are doubtful; see the notes after them.", "values": {"surface_energy_J_per_m2": 1.28, "ionisation_energy_eV": 7.18, "electron_affinity_eV": 3.18, "ionisation_energy_hse06_eV": 7.93, "electron_affinity_hse06_eV": 2.87, "gap_at_face_eV": 3.62, "filled_surface_states_above_valence_top_eV": 0.39, "tensile_surface_stress_averaged_over_directions_N_per_m": 0.4, "outer_atoms_move_out_from_slab_middle_A": {"O": -0.14}}, "structure": {"cell": {"a": 9.423, "b": 5.478, "c": 5.475, "beta": 125.27}, "sites": [["Ca", "4i", 0.2511, 0, 0.7659], ["Ga", "2a", 0, 0, 0], ["Nb", "2d", 0, 0.5, 0.5], ["O", "4i", 0.2507, 0, 0.3411], ["O", "8j", 0.0492, 0.2491, 0.7998]], "relaxed_in": "r²SCAN", "starting_structure": "a calculated one from the Alexandria database", "slab": {"atoms": 60, "thickness_A": 16.4, "surface_cell": {"a": 5.45, "b": 7.74, "gamma": 89.9}}}, "ground_state": {"method": "r²SCAN", "program": "dft", "energy_above_hull_meV_per_atom": 18, "magnetic_order": "none"}, "notes_on_the_results": {"notes": ["The gap at the face isn't converged with thickness: a thinner slab's is at most 3.23 eV.", "The surface stress isn't converged with thickness: a thinner slab gives 0.6 N/m.", "The cut breaks 19.0 Ca–O (2.43 to 2.80 Å) and 9.5 Ga–O (1.97 to 1.99 Å) bonds per nm², besides 4.7 Ca–O (3.06 Å) contacts, for the two new faces together.", "Another cut of this face gives 1.31 J/m²."]}, "run_times": {"this_property": ["The learned potential PET-OMat, first guess at the structure, which DFT may not use (10 atoms): 12 s on 4 vCPUs (Intel Xeon).", "The learned potential PET-OMat, screening and relaxations of candidate slabs, 3 runs (at most 128 atoms): from 2.0 min (1 face) to 9.2 min (12 faces) on 16 vCPUs, summing to 14 min.", "r²SCAN relaxation in a fixed cell, 8 runs (cell with vacuum): from 24 s (40 atoms, 9 k-points, 6 steps) to 64 s (60 atoms, 6 k-points, 6 steps) on 16 vCPUs (AMD EPYC), summing to 5.3 min.", "r²SCAN single point, 12 runs: from 6 s (20 atoms, 72 k-points) to 60 s (100 atoms, 12 k-points, cell with vacuum) on 16 vCPUs (AMD EPYC), summing to 5.0 min.", "r²SCAN single point, 2 runs: 10 s (10 atoms, 108 k-points) and 32 s (40 atoms, 6 k-points, cell with vacuum) on 4 vCPUs (AMD EPYC).", "r²SCAN single point with band energies, 4 runs (12 k-points, cell with vacuum): from 52 s (60 atoms, bands at 29 k-points) to 2.2 min (100 atoms, bands at 22 k-points) on 16 vCPUs (AMD EPYC), summing to 6.1 min.", "r²SCAN single point with band energies, 2 runs (10 atoms, bands at 1 k-point): 4 s (48 k-points) and 4 s (4×4×4 k-mesh) on 4 vCPUs (AMD EPYC).", "HSE06 single point with band energies (10 atoms, 48 k-points, bands at 5 k-points): 14 s on 16 vCPUs (AMD EPYC).", "HSE06 single point, 3 runs (6 k-points, cell with vacuum): from 44 s (40 atoms) to 1.8 min (60 atoms) on 16 vCPUs, summing to 3.5 min.", "Together these used 9.3 vCPU-hours.", "These runs were for 4 cuts of its faces together."]}}